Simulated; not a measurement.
{"formula": "Ba2TiO4", "space_group": "P2_1/c", "property": "relaxed structure and ground state", "method": {"name": "r²SCAN+D4", "program": "dft", "in_general": "The crystal is relaxed with density functional theory in a plane-wave PAW code, using r²SCAN+D4, with spin. That is r²SCAN, a meta-GGA functional, with the D4 correction for dispersion forces. DFT starts from a learned potential's guess (PET-MAD or PET-OMat) where that lies near the starting structure, and from the starting structure too where the guess goes far. A few collinear magnetic orders are tried wherever a moment survives, and the relaxation keeps the starting symmetry unless such an order lowers it. All this is at 0 K, for perfectly ordered crystals, without zero-point energy, spin–orbit coupling or a Hubbard U. D4 adds an attraction between pairs of atoms, whose strength goes by their elements, their numbers of neighbours and their estimated charges, and a term for triples. For many elements the pairs' strength can change abruptly with the number of neighbours, which put steps of up to 40 meV per atom in the energies of their measured crystals as we scaled the cells. Such steps turned up with Be, Na, Mg, K, Ca, Cr, Mn, Fe, Co, Ni, Rb, Sr, Tc, Ru, Pd, In, Sn, Cs, Ba, Eu, Re, Os, Tl and Pb, though seldom with some of them. Smaller ones, of up to about 7 meV per atom, also turned up with some of the other elements, most often Mo and W."}, "notes": ["The dispersion term of r²SCAN+D4 can change abruptly with an atom's number of neighbours. As we scaled measured crystals' cells, this put steps of up to 10 meV per atom in the energies of some with Ba. We didn't check this crystal or its elements' references for such a step. One could make its cell and energy wrong."], "structure": {"cell": {"a": 6.128, "b": 7.664, "c": 11.844, "beta": 117.49}, "sites": [["Ba", "4e", 0.0256, -0.0007, 0.3007], ["Ba", "4e", 0.3075, 0.1588, 0.0749], ["Ti", "4e", 0.3433, 0.72, 0.0827], ["O", "4e", 0.142, 0.6754, 0.6375], ["O", "4e", 0.2581, 0.6813, 0.4276], ["O", "4e", 0.2802, 0.0096, 0.566], ["O", "4e", 0.3333, 0.2388, 0.8116]], "relaxed_in": "r²SCAN+D4", "starting_structure": "a measured one from the Crystallography Open Database", "before_relaxation": {"space_group": "P2_1/c", "cell": {"a": 6.096, "b": 7.681, "c": 11.902, "beta": 117.77}, "sites": [["Ba", "4e", 0.0285, 0.0002, 0.3006], ["Ba", "4e", 0.31, 0.1588, 0.0754], ["Ti", "4e", 0.3413, 0.7202, 0.0824], ["O", "4e", 0.1445, 0.6757, 0.6396], ["O", "4e", 0.2505, 0.6801, 0.4267], ["O", "4e", 0.2872, 0.0066, 0.569], ["O", "4e", 0.3333, 0.2366, 0.8143]]}}, "values": {"volume_Å3_per_atom": 17.62, "density_g_per_cm3": 5.2, "formation_energy_eV_per_atom": -3.329, "band_gap_eV": 4.82, "least_direct_gap_eV": 4.94, "magnetic_order": "none"}, "measured": ["Measured at an unlisted temperature: a = 6.096 Å, b = 7.681 Å, c = 11.902 Å and β = 117.77° (Wu and Brown, Acta Crystallographica B 29, 2009, 1973; COD 2107242). The relaxed volume is 0.1% larger. In the measured cell, the relaxed fractional coordinates put every atom within 0.05 Å of its measured place."], "notes_on_the_results": {"notes": ["Relaxed Ba₂TiO₄: space group P2_1/c, 28 atoms in the primitive cell, 17.62 Å³ per atom, 5.20 g/cm³", "Neighbours: Ba1 has 8 O at 2.69 to 2.96 Å. Ba2 has 8 O at 2.55 to 3.46 Å and 1 Ti at 3.37 Å [2 more O at 3.63 to 3.74 Å]. Ti has 4 O (1 at 1.79, 2 at 1.82 and 1 at 1.83 Å) [TiO₄ tetrahedron, angles 104 to 112°]. O1 has 1 Ti at 1.82 Å and 4 Ba at 2.70 to 2.97 Å. O2 has 1 Ti at 1.83 Å and 5 Ba (4 at 2.68 to 3.07 and 1 at 3.46 Å). O3 has 1 Ti at 1.79 Å and 3 Ba (1 at 2.55, 1 at 2.79 and 1 at 2.96 Å). O4 has 1 Ti at 1.82 Å and 4 Ba (3 at 2.69 to 2.84 and 1 at 3.25 Å). The shortest Ba–Ba distance is 3.90 Å.", "Formation energy: −3.329 eV per atom, from bcc Ba (space group Im-3m), ω-Ti (space group P6/mmm; r²SCAN+D4 puts this form 18 meV per atom lower than hcp Ti) and O₂ molecules.", "Magnetism: no moments survive from a start with parallel spins.", "Band gap (r²SCAN+D4): 4.82 eV, indirect, from the zone-boundary point k = (0.5, 0, 0) to Γ. The least direct gap is 4.94 eV, at Γ. Here k is in the reciprocal axes of the conventional cell."]}, "run_times": {"this_calculation": ["r²SCAN+D4 single point, 2 runs (28 atoms): 10 s (24 k-points, spin-polarised) and 11 s (80 k-points) on 16 vCPUs.", "r²SCAN+D4 relaxation (28 atoms, 24 k-points, 5 steps): 8 s on 16 vCPUs (AMD EPYC).", "r²SCAN+D4 single point with band energies, 3 runs (28 atoms, 24 k-points): from 7 s (bands at 20 k-points) to 15 s (bands at 74 k-points) on 16 vCPUs (AMD EPYC), summing to 29 s.", "Together these used 15 vCPU-minutes."]}}